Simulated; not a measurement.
{"formula": "Ti4V(PO4)6", "space_group": "R-3", "property": "refractive index and optical absorption", "method": {"name": "r²SCAN+U by independent particles, moved to HSE06's gap, without excitons, local fields, phonons or spin–orbit coupling", "program": "dft", "known_error": "We have no test on magnets, and in our tests on 54 other crystals with direct gaps over 1.2 eV, it missed the refractive index measured below the gap by 3% on average."}, "notes": ["In a magnet one shift for all transitions is crude, and those within an ion's own shell, which colour many such crystals, are missing.", "HSE06 can hold up moments and open a false gap in a compound that is really a metal, as many with one d electron or a mixed valence are.", "The onsets share the error of HSE06's gap. In our tests on seven magnetic oxides of Ti or V, HSE06's gap was 0.9 to 2.2 eV wider than the measured one.", "The remaining notes are on the crystal's structure and ground state.", "In our tests on oxides, the gap in r²SCAN with a U missed measured ones by 0.5 eV on average, and was about as often too wide as too narrow.", "r²SCAN+U can choose the wrong magnetic order, or give one to a crystal that really has none."], "caution": "The crystal's structure or ground state is in some doubt; see the notes after the results.", "structure": {"cell": {"a": 8.583, "c": 20.738}, "sites": [["Ti", "6c", 0, 0, 0.1458], ["Ti", "6c", 0, 0, 0.3676], ["V", "3a", 0, 0, 0], ["P", "18f", 0.0067, 0.2911, 0.7465], ["O", "18f", 0.0102, 0.1917, 0.8079], ["O", "18f", 0.0123, 0.1922, 0.6871], ["O", "18f", 0.024, 0.197, 0.418], ["O", "18f", 0.0263, 0.8418, 0.9225]], "relaxed_in": "r²SCAN+U (U = 1.4 eV on Ti and 1 eV on V)", "starting_structure": "a guess, made by putting other elements into another crystal's structure, and relaxing or resizing it with learned potentials"}, "values": {"refractive_index_at_long_wavelengths": 1.87, "electronic_permittivity": 3.49, "refractive_index_at_589_nm": 1.98, "refractive_index_at_589_nm_by_polarisation": {"across c": 1.92, "along c": 2.09}, "birefringence_at_long_wavelengths": 0.044, "birefringence_at_589_nm": 0.17, "abbe_number": null, "onset_of_direct_absorption_at_1_per_μm_eV": 2.34, "onset_above_band_gap_eV": 0.12, "onset_of_direct_absorption_at_10_per_μm_eV": 2.48, "direct_absorption_at_589_nm_per_μm": 0, "efficiency_of_an_ideal_solar_cell_0.5_μm_thick_by_direct_absorption_percent": 11.1}, "ground_state": {"method": "r²SCAN+U", "program": "dft", "energy_above_hull_meV_per_atom": 0, "magnetic_order": "ferromagnetic", "kind_of_order_is_decided_in_this_method": false}, "notes_on_the_results": {"notes": ["Every transition is moved up by 0.90 eV, which makes the least direct gap 2.23 eV, as in HSE06. That is also its band gap, to within 0.02 eV.", "The transition across r²SCAN+U's least direct gap, at Γ, is forbidden or nearly so: its Kane energy 2|p|²/m is under 0.01 eV. The first transition at that point whose mean Kane energy is 1 eV or more lies 2.27 eV higher.", "The polarisations' onsets lie close together: their spread, from where one reaches 1 per μm to where all do, is 0.04 eV.", "Up to 9 eV, the mean ε₂, smoothed, has peaks of 1.1 at 2.5 eV, 5.1 at 5.2 eV and 2.3 at 8.7 eV.", "The mean index doesn't rise from 656 nm to 486, where it is 1.94 and 1.76, so it has no Abbe number.", "Sunlight (AM1.5G) offers 10.4 mA/cm² above the band gap of 2.21 eV, of which a film 500 nm thick on a mirror, with no reflection at its front, absorbs 6.3. With only the radiative loss of a perfect absorber with that gap, a film's efficiency would be 11.1%.", "The remaining notes are on the crystal's structure and ground state.", "The magnetic order is undecided, since the lowest states are too close to rank with confidence. The spins lie 8.5 Å or more apart and hardly couple, so they would be paramagnetic at all but the lowest temperatures."]}, "run_times": {"this_property": ["HSE06 single point with band energies (35 atoms, 16 k-points, bands at 3 k-points, spin-polarised): 82 s on 16 vCPUs (AMD EPYC).", "r²SCAN+U single point with independent-particle optics, 2 runs (35 atoms, 128 k-points, spin-polarised): 63 s (1 k-point for the optics, 69 empty bands) and 58 min (123 empty bands) on 16 vCPUs (AMD EPYC).", "Together these used 16 vCPU-hours."]}}